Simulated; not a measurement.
{"formula": "FeF6", "space_group": "C2/c", "property": "infrared spectrum", "method": {"name": "r²SCAN+U+rVV10 (U = 2.5 eV on Fe), from the harmonic vibrations at Γ and the Born charges, with those charges from Berry phases, and with the electronic permittivity in HSE06", "program": "dft", "known_error": "In our tests of r²SCAN on 200 measured infrared and Raman lines of 41 crystals, half of the frequencies were within 1.6% and nine in ten within 7%, soft ones worst, but no intensity was compared with a measurement; none of those tests was on a magnet."}, "notes": ["In our tests HSE06's electronic permittivity was 5% below the measured one in MnO, and 7 to 25% below PBEsol+U's in four oxides.", "By symmetry, the optical modes are 9Ag + 9Bg, seen in Raman spectra alone; and 11Au + 10Bu, seen in infrared spectra alone.", "Only a few kinds of bond are examined in naming a mode's motion, so it may also stretch others.", "The lines are at their harmonic, transverse frequencies, and a negative one is imaginary. Stability away from Γ wasn't calculated. Intensities are areas, averaged over directions and for a mole of the formula as it's written. A relative one has the largest as 100, and is null where symmetry forbids the line. Brackets give the direction of the field that is absorbed. Only the main shares of the kinetic energy are given.", "The remaining notes are on the crystal's structure and ground state.", "In our tests on five chlorides and bromides, the gap in r²SCAN with a U was up to 1.5 eV too narrow. We have tested no fluoride, whose gap may be several eV too narrow.", "r²SCAN+U+rVV10 can choose the wrong magnetic order, or give one to a crystal that really has none."], "caution": "The crystal's structure or ground state is in some doubt; see the notes after the results.", "values": {"infrared_active_lines": 21, "strongest_line_cm-1": null, "as_calculated_for_the_unstable_structure": {"strongest_line_cm-1": 323, "its_intensity_km_per_mol": 418, "total_intensity_km_per_mol": 1169, "highest_polar_longitudinal_frequency_cm-1": 1037, "lines": [{"frequency_cm-1": -51, "symmetry": "Bu (⊥ b)", "relative_intensity": 0, "raman_active": false, "kinetic_energy": "F 89%", "motion": "turns F₂ groups"}, {"frequency_cm-1": -50, "symmetry": "Bg", "relative_intensity": null, "raman_active": true, "kinetic_energy": "F 100%", "motion": "turns F₂ groups"}, {"frequency_cm-1": 21, "symmetry": "Au (∥ b)", "relative_intensity": 0, "raman_active": false, "kinetic_energy": "F 58%, Fe 42%"}, {"frequency_cm-1": 38, "symmetry": "Au (∥ b)", "relative_intensity": 0, "raman_active": false, "kinetic_energy": "F 57%, Fe 43%"}, {"frequency_cm-1": 41, "symmetry": "Bu (⊥ b)", "relative_intensity": 0, "raman_active": false, "kinetic_energy": "F 76%, Fe 24%"}, {"frequency_cm-1": 46, "symmetry": "Ag", "relative_intensity": null, "raman_active": true, "kinetic_energy": "F 100%"}, {"frequency_cm-1": 47, "symmetry": "Bg", "relative_intensity": null, "raman_active": true, "kinetic_energy": "F 100%", "motion": "shifts F₂ groups"}, {"frequency_cm-1": 65, "symmetry": "Bg", "relative_intensity": null, "raman_active": true, "kinetic_energy": "F 100%", "motion": "shifts F₂ groups"}, {"frequency_cm-1": 71, "symmetry": "Bu (⊥ b)", "relative_intensity": 0, "raman_active": false, "kinetic_energy": "F 82%, Fe 18%"}, {"frequency_cm-1": 90, "symmetry": "Bu (⊥ b)", "relative_intensity": 0, "raman_active": false, "kinetic_energy": "F 89%", "motion": "shifts F₂ groups"}, {"frequency_cm-1": 91, "symmetry": "Au (∥ b)", "relative_intensity": 0, "raman_active": false, "kinetic_energy": "F 89%", "motion": "shifts F₂ groups"}, {"frequency_cm-1": 97, "symmetry": "Bg", "relative_intensity": null, "raman_active": true, "kinetic_energy": "F 100%"}, {"frequency_cm-1": 99, "symmetry": "Ag", "relative_intensity": null, "raman_active": true, "kinetic_energy": "F 100%", "motion": "shifts F₂ groups"}, {"frequency_cm-1": 154, "symmetry": "Ag", "relative_intensity": null, "raman_active": true, "kinetic_energy": "F 100%"}, {"frequency_cm-1": 159, "symmetry": "Bg", "relative_intensity": null, "raman_active": true, "kinetic_energy": "F 100%", "motion": "stretches Fe–F"}, {"frequency_cm-1": 160, "symmetry": "Au (∥ b)", "relative_intensity": 0, "raman_active": false, "kinetic_energy": "F 99%", "motion": "turns F₂ groups"}, {"frequency_cm-1": 164, "symmetry": "Ag", "relative_intensity": null, "raman_active": true, "kinetic_energy": "F 100%"}, {"frequency_cm-1": 192, "symmetry": "Ag", "relative_intensity": null, "raman_active": true, "kinetic_energy": "F 100%"}, {"frequency_cm-1": 192, "symmetry": "Bg", "relative_intensity": null, "raman_active": true, "kinetic_energy": "F 100%"}, {"frequency_cm-1": 226, "symmetry": "Bu (⊥ b)", "relative_intensity": 14, "raman_active": false, "kinetic_energy": "F 78%, Fe 22%"}, {"frequency_cm-1": 226, "symmetry": "Au (∥ b)", "relative_intensity": 1, "raman_active": false, "kinetic_energy": "F 78%, Fe 22%"}, {"frequency_cm-1": 253, "symmetry": "Bu (⊥ b)", "relative_intensity": 30, "raman_active": false, "kinetic_energy": "F 76%, Fe 24%"}, {"frequency_cm-1": 253, "symmetry": "Au (∥ b)", "relative_intensity": 0, "raman_active": false, "kinetic_energy": "F 77%, Fe 23%"}, {"frequency_cm-1": 301, "symmetry": "Bg", "relative_intensity": null, "raman_active": true, "kinetic_energy": "F 100%"}, {"frequency_cm-1": 301, "symmetry": "Ag", "relative_intensity": null, "raman_active": true, "kinetic_energy": "F 100%"}, {"frequency_cm-1": 306, "symmetry": "Bu (⊥ b)", "relative_intensity": 6, "raman_active": false, "kinetic_energy": "F 83%, Fe 17%"}, {"frequency_cm-1": 307, "symmetry": "Au (∥ b)", "relative_intensity": 2, "raman_active": false, "kinetic_energy": "F 83%, Fe 17%"}, {"frequency_cm-1": 323, "symmetry": "Bu (⊥ b)", "relative_intensity": 100, "raman_active": false, "kinetic_energy": "F 75%, Fe 25%", "motion": "stretches Fe–F"}, {"frequency_cm-1": 325, "symmetry": "Au (∥ b)", "relative_intensity": 4, "raman_active": false, "kinetic_energy": "F 76%, Fe 24%", "motion": "stretches Fe–F"}, {"frequency_cm-1": 471, "symmetry": "Bg", "relative_intensity": null, "raman_active": true, "kinetic_energy": "F 100%", "motion": "stretches Fe–F"}, {"frequency_cm-1": 471, "symmetry": "Ag", "relative_intensity": null, "raman_active": true, "kinetic_energy": "F 100%", "motion": "stretches Fe–F"}, {"frequency_cm-1": 495, "symmetry": "Bu (⊥ b)", "relative_intensity": 41, "raman_active": false, "kinetic_energy": "F 59%, Fe 41%", "motion": "stretches Fe–F"}, {"frequency_cm-1": 499, "symmetry": "Au (∥ b)", "relative_intensity": 32, "raman_active": false, "kinetic_energy": "F 58%, Fe 42%", "motion": "stretches Fe–F"}, {"frequency_cm-1": 630, "symmetry": "Ag", "relative_intensity": null, "raman_active": true, "kinetic_energy": "F 100%", "motion": "stretches Fe–F"}, {"frequency_cm-1": 630, "symmetry": "Bg", "relative_intensity": null, "raman_active": true, "kinetic_energy": "F 100%", "motion": "stretches Fe–F"}, {"frequency_cm-1": 806, "symmetry": "Bu (⊥ b)", "relative_intensity": 45, "raman_active": false, "kinetic_energy": "F 59%, Fe 41%", "motion": "stretches Fe–F"}, {"frequency_cm-1": 830, "symmetry": "Au (∥ b)", "relative_intensity": 5, "raman_active": false, "kinetic_energy": "F 58%, Fe 42%", "motion": "stretches Fe–F"}, {"frequency_cm-1": 1037, "symmetry": "Ag", "relative_intensity": null, "raman_active": true, "kinetic_energy": "F 100%", "motion": "stretches F–F"}, {"frequency_cm-1": 1037, "symmetry": "Au (∥ b)", "relative_intensity": 0, "raman_active": false, "kinetic_energy": "F 100%", "motion": "stretches F–F"}]}}, "structure": {"cell": {"a": 2.997, "b": 9.318, "c": 13.974, "beta": 102.87}, "sites": [["Fe", "4c", 0.25, 0.25, 0], ["F", "8f", 0.0478, 0.0457, 0.7033], ["F", "8f", 0.2382, 0.372, 0.4635], ["F", "8f", 0.1286, 0.3248, 0.8855]], "relaxed_in": "r²SCAN+U+rVV10 (U = 2.5 eV on Fe)", "starting_structure": "a calculated one from the Materials Project"}, "ground_state": {"method": "r²SCAN+U+rVV10", "program": "dft", "energy_above_hull_meV_per_atom": 59, "magnetic_order": "ferromagnetic", "kind_of_order_is_decided_in_this_method": false}, "notes_on_the_results": {"notes": ["No line or strength counts as a value, since the structure is unstable.", "The Born charges, as means over directions and each element's atoms, are 3.15 for Fe and −0.53 for F. A line's dipole needn't follow from the mean Born charges, since their principal values run from 2.30 to 4.65 for Fe and from −1.92 to 0.02 for F.", "An imaginary frequency means that in r²SCAN+U+rVV10 the crystal would distort along that vibration. Moving the atoms along the vibration at 51i cm⁻¹ would lower the space group to Cc.", "The remaining notes are on the crystal's structure and ground state.", "The magnetic order is undecided, since the lowest states are too close to rank with confidence."]}, "run_times": {"this_property": ["r²SCAN+U+rVV10 finite-difference Γ-point phonons with their ground state (14 atoms, 180 k-points, spin-polarised): 4.2 min on 16 vCPUs (AMD EPYC).", "r²SCAN+U+rVV10 single point with Berry-phase polarisation, 22 runs (14 atoms, 507 k-points, spin-polarised): 12 s to 2.2 min each on 16 vCPUs, summing to 15 min.", "HSE06 single point (14 atoms, 48 k-points, spin-polarised): 4.3 min on 16 vCPUs (Intel Xeon).", "HSE06 DFPT permittivity and Born charges with their ground state (14 atoms, 48 k-points, spin-polarised): 6.4 min on 32 vCPUs (AMD EPYC).", "Together these used 9.6 vCPU-hours."]}}